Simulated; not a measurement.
{"formula": "Ni9SnGe2", "space_group": "P4/mmm", "property": "electric field gradients and quadrupole couplings", "method": {"name": "r²SCAN", "program": "our DFT code", "known_error": "In our tests on 74 crystals, none a known magnet or with a U, 83 quadrupole couplings lay typically 10% from the measured ones, but small ones can be far off, and in four salts with nearly degenerate d orbitals Fe's Mössbauer splittings were mostly 1.6 to 3 times too large."}, "notes": ["The gradients are for atoms at rest. Vzz is the tensor's principal value of largest size. A coupling is the size of eQVzz/h, for the isotope's tabulated quadrupole moment Q (Stone, IAEA, INDC(NDS)-0833, 2021). A site's number counts its element's sites in the structure's order.", "Spin–orbit coupling is left out, which can move the gradients at and beside Sn. In our tests it moved some heavy elements' by next to nothing, and Bi's in Bi₂Se₃ by over half.", "The gradient at Ni1, Ni2, Ni3 and Ni4 is less sure than the known error says. In our repeats of gradients over 0.3 × 10²¹ V/m² that passed our other checks, our DFT code's and VASP's sizes differed by over a quarter at 17 of 48 sites of Ni and 12 of 44 of Ir, against 4% of all others.", "The gradients are those of the magnetic state, whose order, uneven filling of the orbitals or slight distortion can give a site a gradient or an asymmetry that the structure's symmetry forbids. Where it makes a site's atoms differ, the largest is given. An NQR line leaves out the hyperfine field of that order, which would split it."], "caution": "Some of these results are doubtful; see the notes after them.", "structure": {"cell": {"a": 3.594, "c": 10.714}, "sites": [["Ni", "1a", 0, 0, 0], ["Ni", "2e", 0, 0.5, 0.5], ["Ni", "2g", 0, 0, 0.3388], ["Ni", "4i", 0, 0.5, 0.1781], ["Sn", "1c", 0.5, 0.5, 0], ["Ge", "2h", 0.5, 0.5, 0.3379]], "relaxed_in": "r²SCAN", "starting_structure": "a calculated one from the Alexandria database"}, "values": {"sites": {"Ni1": {"Vzz_1e21_V_per_m2": -3.96, "asymmetry": 0.0, "isotope": "61Ni", "quadrupole_coupling_size_MHz": 15.5, "highest_NQR_line_MHz": 7.75}, "Ni2": {"Vzz_1e21_V_per_m2": -4.78, "asymmetry": 0.06, "isotope": "61Ni", "quadrupole_coupling_size_MHz": 18.7, "highest_NQR_line_MHz": 9.37}, "Ni3": {"Vzz_1e21_V_per_m2": -4.88, "asymmetry": 0.0, "isotope": "61Ni", "quadrupole_coupling_size_MHz": 19.1, "highest_NQR_line_MHz": 9.55}, "Ni4": {"Vzz_1e21_V_per_m2": -4.47, "asymmetry": 0.01, "isotope": "61Ni", "quadrupole_coupling_size_MHz": 17.5, "highest_NQR_line_MHz": 8.76}, "Sn": {"Vzz_1e21_V_per_m2": 2.05, "asymmetry": 0.0}, "Ge": {"Vzz_1e21_V_per_m2": -0.61, "asymmetry": 0.0, "Vzz_axis": "along c", "isotope": "73Ge", "quadrupole_coupling_size_MHz": 2.91, "highest_NQR_line_MHz": 0.485}}}, "ground_state": {"method": "r²SCAN", "program": "our DFT code", "energy_above_hull_meV_per_atom": 9, "magnetic_order": "ferromagnetic", "kind_of_order_is_decided_in_this_method": false}, "notes_on_the_results": {"notes": ["By Löwdin's projections, Ge's p orbital along the axis of Vzz holds 1.04 electrons, and the two across it 1.04 each on average. These counts move charge from anions to cations, so they compare only between sites with like neighbours, and to about 0.03 electron. In our tests an imbalance of under 0.2 electron followed the gradient poorly.", "At Ni1, Ni2, Ni3, Ni4 and Sn, a coarser mesh of k-points may change the gradient by up to a quarter, or by 0.04 × 10²¹ V/m² where it is small.", "The remaining notes are on the crystal's structure and ground state.", "The magnetic order is undecided, since the lowest states are too close to rank with confidence. DFT often gives a metal weak moments that the real one lacks, so this one's may not be real."]}, "run_times": {"this_property": ["Our DFT code, r²SCAN single point with electric field gradients, 2 runs (12 atoms, spin-polarised): 68 s (600 k-points) and 87 s (1,296 k-points) on 16 vCPUs (AMD EPYC).", "Our DFT code, r²SCAN single point (12 atoms, 600 k-points, spin-polarised): 74 s on 16 vCPUs (AMD EPYC).", "Together these used 61 vCPU-minutes."]}}